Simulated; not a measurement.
{"material": "Hf0.5Zr0.5O2 with Ba on 3.12% of the cation sites and compensating vacancies on 1.56% of the O sites, as a (001) film at -3% biaxial strain", "wanted": "its permittivity, stiffness and piezoelectric constants", "series": ["Hf0.5Zr0.5O2 with 1 X on cation sites and 1 anion vacancy, in a cell of 32 formula units, as a (001) film at -3% strain: the element X changes", "Hf0.5Zr0.5O2 with 1 Ba on cation sites and 1 anion vacancy, in a cell of 32 formula units, as a (001) film: the strain changes", "Fluorite oxides with 1 Ba on cation sites and 1 anion vacancy, in a cell of 32 formula units, as a (001) film at -3% strain: the host changes"], "method": "Plane-wave PAW DFT in our DFT code, at 0 K, in a neutral periodic cell of 32 formula units, Zr16Hf15BaO63, with a smooth cutoff centred at 570 eV (510 in HSE06). Structures were searched with the learned potential PET-MAD, and relaxed on the forces of r²SCAN+rVV10. The cations are in one fixed quasi-random arrangement. Vacancies and guest anions are on the lowest sites that a search of each stress-free phase found. The search for the tetragonal phase leans against forms in which Hf and Zr lose their eighth bond, so such a form can lie lower. The film is a bulk cell with no surfaces, whose plane is held at this strain from the same composition's stress-free polar phase (positive is tensile). It can stretch and shear out of that plane. The other phases are clamped to that plane, each in the lowest of the orientations that fit it best. One that wasn't found may last in an orientation that fits less well. Values in r²SCAN, PBEsol and LDA are each relaxed again in that functional, on its own lattice. Gaps are between the last filled and the first empty level on four k-points that include Γ, after a search for lower electronic states, and HSE06's are on the r²SCAN+rVV10 structures. Optical permittivities and Born charges are by perturbation theory, on k-points that our DFT code refines. The ions' harmonic response, the stiffness and the Berry phases are by finite differences on the k-point (¼, ¼, ¼).", "definitions": "Permittivities are relative and at fixed strain, stiffnesses are at fixed field, and piezoelectric constants are the proper ones. All are those of one domain, with no part from moving walls, hopping defects or a change of phase. Axes 1, 2 and 3 are x, y and z, which lie along or near each cell's a, b and c. In the polar phase a is the long axis, and c points along the polarisation as counted from the fluorite structure. The tetragonal phase has a cell like the fluorite's, and its fourfold axis is that of its largest shift, which is usually a. d33f is along the normal of the film, with the plane across it clamped. A mean is a third of the trace. Stiffnesses are the slopes of the stress in the strained state, and C13 is that of σ3. The effective polar frequency is that at which one vibration with all the Born charges' strength would give the ions' part of the permittivity. The shifts are means along axis 3, for a field or a strain along it, and linearity is tested only there. Coordinations are Hoppe's effective ones.", "known_errors": ["Mean errors of r²SCAN+rVV10 against measurements at room temperature, with marks that were set beforehand: monoclinic and polar fluorites' static permittivity, 17% on 4 values (mark 25%); bulk yttria-stabilised zirconia's static permittivity, 21% on 4 values (mark 20%) and 44% on 1 change with doping, which misses; doped tetragonal and cubic films' static permittivity, 41% on 6 values (mark 25%), which misses; yttria-stabilised zirconia's optical permittivity, 9% on 1 value (mark 10%).", "For HfO2 and its alloys alone, the sizes were off by these amounts: static permittivity −31 to +145% (8 values).", "For ZrO2 and its alloys alone, the sizes were off by these amounts: static permittivity −11 to +27% (6 values); optical permittivity +9% (1 value).", "Laboratories differ by up to about half on these permittivities. Stiffnesses, piezoelectric constants, strained films and uncompensated vacancies weren't checked against measurements.", "Against denser k-meshes, in one or two doped cells, the semilocal permittivities, stiffnesses and e33 moved by 0.2% at most, and the shears' e by under 2%, but the one k-point splits tetragonal HfO2's two equal principal values by up to 6%.", "In 16 polar cells VASP, along our DFT code's patterns of shifts, differed on average by 2.9% in the ions' part of ε33, 3.7% in e33 and 0.6% in C33.", "In 3 doped hafnias, the standard deviation between two or three quasi-random arrangements was 0 to 2% in the monoclinic phase's mean static permittivity, 1 to 5% in the polar one's, 18 to 39% in the tetragonal one's and 7 to 43% in e33.", "In 5 doped zirconias, the standard deviation between two or three quasi-random arrangements was 0 to 1% in the monoclinic phase's mean static permittivity, 1 to 10% in the polar one's, 2 to 7% in the tetragonal one's and 3 to 32% in e33."], "doubts": ["Some of these results are doubtful; see the notes after them."], "phases": {"polar orthorhombic (Pca2₁)": {"mean_static_permittivity": {"r²SCAN+rVV10": 21.4, "r²SCAN": 21.8, "PBEsol": 22.6, "LDA": 21.7}, "static_permittivity_normal_to_the_film": {"r²SCAN+rVV10": 24.6, "r²SCAN": 24.8, "PBEsol": 25.3, "LDA": 24.6}, "static_permittivity_11_22_33": {"r²SCAN+rVV10": [18.5, 21.2, 24.6], "r²SCAN": [19.0, 21.7, 24.8], "PBEsol": [19.6, 22.8, 25.3], "LDA": [18.7, 21.9, 24.6]}, "mean_optical_permittivity": {"r²SCAN+rVV10": 4.91, "r²SCAN": 4.88, "PBEsol": 5.34, "LDA": 5.35}, "e33_C_per_m2": {"r²SCAN+rVV10": -0.69, "r²SCAN": -0.43, "PBEsol": -0.62, "LDA": -0.97}, "e31_C_per_m2": {"r²SCAN+rVV10": -0.64, "r²SCAN": -0.7, "PBEsol": -0.58, "LDA": -0.44}, "e32_C_per_m2": {"r²SCAN+rVV10": -2.0, "r²SCAN": -1.91, "PBEsol": -1.91, "LDA": -1.97}, "e15_C_per_m2": {"r²SCAN+rVV10": 0.0, "r²SCAN": -0.02, "PBEsol": 0.02, "LDA": 0.07}, "e24_C_per_m2": {"r²SCAN+rVV10": 0.79, "r²SCAN": 0.79, "PBEsol": 0.83, "LDA": 0.86}, "d33f_pm_per_V": {"r²SCAN+rVV10": -1.75, "r²SCAN": -1.11, "PBEsol": -1.63, "LDA": -2.45}, "C11_C22_C33_GPa": {"r²SCAN+rVV10": [458, 364, 401], "r²SCAN": [450, 367, 404], "PBEsol": [439, 350, 388], "LDA": [463, 364, 404]}, "C23_C13_C12_GPa": {"r²SCAN+rVV10": [148, 143, 206], "r²SCAN": [148, 139, 200], "PBEsol": [144, 142, 200], "LDA": [149, 155, 216]}, "C44_C55_C66_GPa": {"r²SCAN+rVV10": [95, 102, 145], "r²SCAN": [94, 98, 141], "PBEsol": [88, 95, 136], "LDA": [92, 101, 144]}, "gap_eV": {"r²SCAN+rVV10": 4.36, "r²SCAN": 4.38, "PBEsol": 3.83, "LDA": 3.81, "HSE06": 5.47}, "lattice_constants_A": {"r²SCAN+rVV10": [5.114, 4.891, 5.196], "r²SCAN": [5.13, 4.903, 5.21], "PBEsol": [5.104, 4.886, 5.192], "LDA": [5.061, 4.849, 5.152]}, "what_explains_them_in_r²SCAN+rVV10": {"angles_deg": [90.0, 90.3, 90.0], "volume_per_cation_site_A3": 32.49, "density_g_per_cm3": 8.436, "by_element": {"Ba": {"coordination": 6.9, "bond_A": 2.575, "bader_charge_e": 1.52, "mean_born_charge_e": 2.89, "shift_against_O_pm_per_MV_per_cm": 0.68, "shift_against_O_pm_per_percent_of_strain": -1.39}, "Hf": {"coordination": 6.7, "bond_A": 2.106, "bader_charge_e": 2.72, "mean_born_charge_e": 5.24, "shift_against_O_pm_per_MV_per_cm": 0.79, "shift_against_O_pm_per_percent_of_strain": -0.68}, "Zr": {"coordination": 6.6, "bond_A": 2.121, "bader_charge_e": 2.68, "mean_born_charge_e": 5.31, "shift_against_O_pm_per_MV_per_cm": 0.82, "shift_against_O_pm_per_percent_of_strain": -0.73}, "O": {"coordination": 3.3, "bond_A": 2.112, "bader_charge_e": -1.35, "mean_born_charge_e": -2.64}}, "mean_stress_in_the_plane_GPa": -14.4, "anions'_mean_polar_shift_A": 0.315, "vacancies'_and_guest_anions'_sites": [{"what": "anion vacancy", "bonded_sites": ["Ba", "Hf", "Zr"], "nearest_dopant_A": 2.0}], "effective_polar_frequency_per_cm": 326, "ions'_part_of_the_permittivity_33": {"linear": 19.7, "between fields of ±1 MV/cm": 19.7}, "with_the_ions_clamped": {"e33_C_per_m2": 0.64, "C33_GPa": 443}, "ions'_part_of_e33_C_per_m2": {"linear": -1.33, "between strains of ±0.5%": -1.33}}}, "tetragonal (P4₂/nmc)": {"orientation": "It has its fourfold axis along the film's normal.", "mean_static_permittivity": {"r²SCAN+rVV10": 27.7, "r²SCAN": 29.0, "PBEsol": 29.1, "LDA": 27.2}, "static_permittivity_normal_to_the_film": {"r²SCAN+rVV10": 19.6, "r²SCAN": 19.8, "PBEsol": 21.0, "LDA": 20.6}, "static_permittivity's_principal_values": {"r²SCAN+rVV10": [19.6, 30.3, 33.1], "r²SCAN": [19.8, 31.1, 36.2], "PBEsol": [21.0, 30.3, 36.1], "LDA": [20.6, 29.1, 31.9]}, "mean_optical_permittivity": {"r²SCAN+rVV10": 4.87, "r²SCAN": 4.84, "PBEsol": 5.31, "LDA": 5.32}, "gap_eV": {"r²SCAN+rVV10": 4.47, "r²SCAN": 4.5, "PBEsol": 3.93, "LDA": 3.9, "HSE06": 5.62}, "lattice_constants_A": {"r²SCAN+rVV10": [5.114, 4.891, 5.284], "r²SCAN": [5.13, 4.903, 5.305], "PBEsol": [5.104, 4.886, 5.272], "LDA": [5.061, 4.849, 5.217]}, "share_of_Hf_and_Zr_with_eight_bonds_of_those_that_vacancies_allow": {"r²SCAN+rVV10": 0.44, "r²SCAN": 0.37, "PBEsol": 0.37, "LDA": 0.44}, "what_explains_them_in_r²SCAN+rVV10": {"angles_deg": [89.6, 90.5, 90.0], "volume_per_cation_site_A3": 33.04, "density_g_per_cm3": 8.296, "by_element": {"Ba": {"coordination": 8.2, "bond_A": 2.614, "bader_charge_e": 1.53, "mean_born_charge_e": 2.81, "shift_against_O_pm_per_MV_per_cm": 0.41}, "Hf": {"coordination": 6.5, "bond_A": 2.112, "bader_charge_e": 2.72, "mean_born_charge_e": 5.26, "shift_against_O_pm_per_MV_per_cm": 0.54}, "Zr": {"coordination": 6.5, "bond_A": 2.126, "bader_charge_e": 2.69, "mean_born_charge_e": 5.35, "shift_against_O_pm_per_MV_per_cm": 0.57}, "O": {"coordination": 3.3, "bond_A": 2.122, "bader_charge_e": -1.35, "mean_born_charge_e": -2.66}}, "mean_stress_in_the_plane_GPa": -10.3, "anions'_mean_tetragonal_shift_along_a_b_c_A": [0.03, 0.03, 0.27], "vacancies'_and_guest_anions'_sites": [{"what": "anion vacancy", "bonded_sites": ["Ba", "Hf", "Hf", "Hf"], "nearest_dopant_A": 2.1}], "effective_polar_frequency_per_cm": 275, "ions'_part_of_the_permittivity_33": {"linear": 14.9, "between fields of ±1 MV/cm": 14.9}}}, "monoclinic (P2₁/c)": {"orientation": "It has its long axis (when stress-free) along the film's normal and its twofold axis in the film's plane.", "mean_static_permittivity": {"r²SCAN+rVV10": 17.7, "r²SCAN": 18.1, "PBEsol": 18.6, "LDA": 17.7}, "static_permittivity_normal_to_the_film": {"r²SCAN+rVV10": 15.9, "r²SCAN": 16.0, "PBEsol": 16.3, "LDA": 15.6}, "static_permittivity's_principal_values": {"r²SCAN+rVV10": [15.3, 18.6, 19.3], "r²SCAN": [15.5, 19.1, 19.6], "PBEsol": [15.9, 19.6, 20.3], "LDA": [15.2, 18.6, 19.4]}, "mean_optical_permittivity": {"r²SCAN+rVV10": 4.78, "r²SCAN": 4.74, "PBEsol": 5.18, "LDA": 5.2}, "gap_eV": {"r²SCAN+rVV10": 4.21, "r²SCAN": 4.26, "PBEsol": 3.7, "LDA": 3.66, "HSE06": 5.3}, "lattice_constants_A": {"r²SCAN+rVV10": [5.114, 4.891, 5.398], "r²SCAN": [5.13, 4.903, 5.431], "PBEsol": [5.104, 4.886, 5.409], "LDA": [5.061, 4.849, 5.357]}, "what_explains_them_in_r²SCAN+rVV10": {"angles_deg": [97.3, 90.1, 90.0], "volume_per_cation_site_A3": 33.48, "density_g_per_cm3": 8.186, "by_element": {"Ba": {"coordination": 5.9, "bond_A": 2.539, "bader_charge_e": 1.52, "mean_born_charge_e": 2.91, "shift_against_O_pm_per_MV_per_cm": 0.65}, "Hf": {"coordination": 6.5, "bond_A": 2.1, "bader_charge_e": 2.71, "mean_born_charge_e": 5.19, "shift_against_O_pm_per_MV_per_cm": 0.44}, "Zr": {"coordination": 6.5, "bond_A": 2.112, "bader_charge_e": 2.67, "mean_born_charge_e": 5.26, "shift_against_O_pm_per_MV_per_cm": 0.46}, "O": {"coordination": 3.3, "bond_A": 2.106, "bader_charge_e": -1.35, "mean_born_charge_e": -2.62}}, "mean_stress_in_the_plane_GPa": -13.6, "vacancies'_and_guest_anions'_sites": [{"what": "anion vacancy", "bonded_sites": ["Ba", "Hf", "Zr"], "nearest_dopant_A": 2.0}], "effective_polar_frequency_per_cm": 364, "ions'_part_of_the_permittivity_33": {"linear": 11.3, "between fields of ±1 MV/cm": 11.3}}}}, "changes": {"from": "Hf0.5Zr0.5O2 with Ba on 3.12% of the cation sites and compensating vacancies on 1.56% of the O sites, as a (001) film at 0% biaxial strain", "the polar phase's static permittivity normal to the film": {"r²SCAN+rVV10": -0.3, "r²SCAN": -0.9, "PBEsol": -0.5, "LDA": 0.3, "methods_agree_on_the_sign": "no"}, "the polar phase's e33, in C/m²": {"r²SCAN+rVV10": 0.82, "r²SCAN": 0.92, "PBEsol": 0.81, "LDA": 0.68, "methods_agree_on_the_sign": "yes"}, "the polar phase's d33 with its plane clamped, in pm/V": {"r²SCAN+rVV10": 2.42, "r²SCAN": 2.59, "PBEsol": 2.45, "LDA": 2.14, "methods_agree_on_the_sign": "yes"}, "the monoclinic phase's static permittivity normal to the film, with its long axis (when stress-free) along the film's normal and its twofold axis in the film's plane": {"r²SCAN+rVV10": -0.2, "r²SCAN": -0.5, "PBEsol": -0.4, "LDA": -0.2, "methods_agree_on_the_sign": "too close to tell"}}, "r²SCAN+rVV10_structure_of_the_polar_phase": {"cell_A": [[10.228, 0.0, 0.0], [0.0, 9.783, 0.0], [-0.054, -0.003, 10.392]], "fractional_positions": {"Ba": "0.0069 0.0417 0.0066", "Hf": "0.9793 0.9873 0.5046; 0.0143 0.7591 0.2533; 0.9809 0.4916 0.5013; 0.0174 0.2603 0.7379; 0.7315 0.7576 0.5007; 0.7275 0.2572 0.4978; 0.5180 0.7582 0.7510; 0.5155 0.7584 0.2499; 0.4886 0.4939 0.9978; 0.4814 0.4894 0.4973; 0.5187 0.2574 0.7463; 0.2639 0.9831 0.2544; 0.2304 0.7569 0.0015; 0.2295 0.7586 0.5017; 0.2547 0.2638 0.9865", "Zr": "0.0127 0.7604 0.7545; 0.9852 0.4796 0.9994; 0.0116 0.2635 0.2699; 0.7664 0.9856 0.7464; 0.7638 0.9855 0.2522; 0.7401 0.7635 0.0019; 0.7663 0.4867 0.7506; 0.7646 0.4902 0.2481; 0.7267 0.2566 0.0007; 0.4808 0.9853 0.0005; 0.4809 0.9854 0.5011; 0.5125 0.2580 0.2490; 0.2645 0.9827 0.7526; 0.2668 0.4929 0.7459; 0.2621 0.4923 0.2429; 0.2364 0.2570 0.4956", "O": "0.8686 0.8530 0.8727; 0.8757 0.8444 0.6236; 0.8711 0.8480 0.3803; 0.8730 0.8390 0.1346; 0.9367 0.5784 0.8186; 0.8128 0.5841 0.5659; 0.9347 0.5823 0.3179; 0.8139 0.5767 0.0596; 0.8765 0.3326 0.8752; 0.8765 0.3491 0.6225; 0.8652 0.3518 0.3791; 0.8839 0.3396 0.1268; 0.9418 0.0774 0.7582; 0.8029 0.0769 0.5436; 0.9398 0.0795 0.3036; 0.7868 0.0862 0.0739; 0.6176 0.8957 0.8778; 0.6270 0.8944 0.6256; 0.6170 0.8931 0.3767; 0.6244 0.8966 0.1279; 0.6871 0.6617 0.8123; 0.5621 0.6607 0.5653; 0.6842 0.6603 0.3175; 0.5670 0.6619 0.0691; 0.6207 0.3974 0.8726; 0.6278 0.3961 0.6234; 0.6167 0.3969 0.3746; 0.6293 0.3956 0.1243; 0.6851 0.1601 0.8135; 0.5597 0.1607 0.5671; 0.6822 0.1633 0.3152; 0.5446 0.1675 0.0588; 0.3714 0.8458 0.8772; 0.3774 0.8474 0.6273; 0.3684 0.8464 0.3767; 0.3793 0.8503 0.1261; 0.4373 0.5869 0.8162; 0.3140 0.5854 0.5647; 0.4325 0.5837 0.3115; 0.3149 0.5818 0.0607; 0.3774 0.3542 0.8675; 0.3812 0.3495 0.6210; 0.3662 0.3524 0.3691; 0.3829 0.3557 0.1196; 0.4298 0.0888 0.8186; 0.3094 0.0824 0.5660; 0.4334 0.0832 0.3158; 0.2884 0.0816 0.0650; 0.1274 0.8862 0.8721; 0.1258 0.8968 0.6255; 0.1183 0.8979 0.3803; 0.1371 0.8769 0.1372; 0.1821 0.6550 0.8221; 0.0646 0.6594 0.5708; 0.1847 0.6594 0.3244; 0.0724 0.6400 0.0826; 0.1261 0.3927 0.8741; 0.1299 0.3952 0.6227; 0.1197 0.4025 0.3753; 0.1279 0.3516 0.1176; 0.1781 0.1565 0.8232; 0.0583 0.1713 0.5438; 0.1846 0.1606 0.3102"}}, "notes_on_the_results": {"doubts": ["The methods disagree widely on the polar phase's e33, in C/m²: from -0.97 to -0.43.", "In every method the tetragonal cell has distorted with the cell's own period, and only 37 to 44% of the Hf and Zr that could have eight bonds keep them. That can halve its permittivity."]}, "run_times": ["one phase's search with PET-MAD, and its r²SCAN+rVV10 relaxations in our DFT code, 3 runs (95 atoms): 437 to 1,236 s each on 4 vCPUs (AMD EPYC).", "one phase's search with PET-MAD, and its r²SCAN+rVV10 relaxations in our DFT code, 3 runs (95 atoms): 582 to 2,456 s each on 8 vCPUs (AMD EPYC).", "one phase's r²SCAN+rVV10 relaxations in our DFT code as a clamped film, with starts and steps from PET-MAD, 3 runs (95 atoms): 258 to 655 s each on 8 vCPUs (AMD EPYC, Intel Xeon).", "r²SCAN+rVV10 relaxations and responses to fields and strains, for 3 phases, in our DFT code (95 atoms): 3,556 s on 16 vCPUs (AMD EPYC).", "the phases relaxed again in r²SCAN, in our DFT code, with steps from PET-MAD (95 atoms): 455 s on 8 vCPUs (Intel Xeon).", "r²SCAN relaxations and responses to fields and strains, for 3 phases, in our DFT code (95 atoms): 3,352 s on 16 vCPUs (Intel Xeon Platinum 8488C).", "the phases relaxed again in PBEsol, in our DFT code, with steps from PET-MAD (95 atoms): 175 s on 8 vCPUs (AMD EPYC).", "PBEsol relaxations and responses to fields and strains, for 3 phases, in our DFT code (95 atoms): 1,756 s on 16 vCPUs (Intel Xeon).", "the phases relaxed again in LDA, in our DFT code, with steps from PET-MAD (95 atoms): 410 s on 8 vCPUs (Intel Xeon).", "LDA relaxations and responses to fields and strains, for 3 phases, in our DFT code (95 atoms): 1,768 s on 16 vCPUs (Intel Xeon).", "HSE06 single points in our DFT code, with a search for lower electronic states (95 atoms): 947 s on 16 vCPUs (AMD EPYC)."]}